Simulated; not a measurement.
{"formula": "EuCN2", "space_group": "Pnma", "property": "relaxed structure and formation energy", "method": {"name": "r²SCAN", "program": "dft", "known_error": "On compounds other than oxides and halides in our tests, it missed measured formation enthalpies by 0.06 eV per atom and volumes by 1.6% on average. Its competing phases and elements may have used any of our builds. Put on one zero, their energies agreed within 0.13 meV per atom in nine of ten, but about one magnetic run in fifty ended in another state."}, "notes": ["A learned potential took the relaxation's first steps, and DFT finished it. No distortion of lower symmetry was looked for, except any that an order of spins or orbitals brings, so the crystal may be unstable against one.", "The hull is built from a list of measured and predicted phases of these elements, in the same method. Most of those were relaxed by a learned potential and then loosely by DFT, which in a few left the potential's cell as it was.", "A label such as N1 counts that element's sites, in the structure's order.", "The relaxed crystal is itself among the listed phases, one from the Materials Project.", "r²SCAN can make the volume of a compound of divalent Eu 5% too small.", "r²SCAN can choose the wrong magnetic order, or give one to a crystal that really has none."], "values": {"formation_energy_eV_per_atom": -0.934, "energy_above_hull_meV_per_atom": 0, "cohesive_energy_eV_per_atom": 5.78, "band_gap_eV": 0.52, "gap_is_direct": false, "least_direct_gap_eV": 0.62, "density_g_per_cm3": 4.96, "volume_Å3_per_atom": 16.06, "magnetic_order": "ferromagnetic", "kind_of_order_is_decided_in_this_method": true, "net_moment_μB_per_formula_unit": 7.0, "dimensions_of_bonding": 3, "is_polar": false, "nearest_neighbours_Å": {"C–N": 1.23, "Eu–N": 2.57}, "neighbours": {"Eu": "6 N at 2.57 to 2.64 Å [EuN₆ octahedron, angles 80 to 98°]", "C": "2 N at 1.23 Å (178° apart)", "N1": "1 C at 1.23 Å and 3 Eu (2 at 2.58 and 1 at 2.64 Å)", "N2": "1 C at 1.23 Å and 3 Eu (1 at 2.57 and 2 at 2.61 Å)"}, "shortest_distances_of_other_pairs_Å": {"Eu–Eu": 3.89}, "lowest_mixture_of_other_formulas": [{"formula": "Eu2(CN2)3", "space_group": "C2/m", "share_of_atoms": 0.55, "formation_energy_eV_per_atom": -0.651, "structure_is_by_analogy": true}, {"formula": "Eu3C2N4", "space_group": "Immm", "share_of_atoms": 0.45, "formation_energy_eV_per_atom": -0.966, "structure_is_by_analogy": true}], "energy_above_that_mixture_meV_per_atom": -142}, "structure": {"cell": {"a": 12.236, "b": 3.892, "c": 5.397}, "sites": [["Eu", "4c", 0.1319, 0.25, 0.1108], ["C", "4c", 0.3783, 0.25, 0.1125], ["N", "4c", 0.3291, 0.25, 0.9128], ["N", "4c", 0.4245, 0.25, 0.3151]], "relaxed_in": "r²SCAN", "before_relaxation": {"source": "a calculated one from the Materials Project", "space_group": "Pnma", "cell": {"a": 12.225, "b": 3.895, "c": 5.416}, "sites": [["Eu", "4c", 0.1319, 0.25, 0.1147], ["C", "4c", 0.378, 0.25, 0.1159], ["N", "4c", 0.3292, 0.25, 0.9159], ["N", "4c", 0.4236, 0.25, 0.3189]]}}, "notes_on_the_results": {"notes": ["Through its 6 N, Eu shares edges with 4 Eu, and corners with 4 Eu (Eu–N–Eu 115°). That count leaves out C.", "The formation energy is relative to distorted bcc Eu (antiferromagnetic in r²SCAN), graphite and N₂ molecules.", "Another structure of this formula, one built by analogy with a form of SrCN₂, in space group R-3m, lies 1 meV per atom below the crystal, which counts as a tie, and its volume is about 3% larger.", "The band gap is indirect, from the zone-boundary point k = (0, 0, 0.5) to Γ. Both edges of the gap belong to the majority spin. The least direct gap within one spin lies at Γ. r²SCAN puts europium's filled 4f states too high, so the real gap may be much wider than r²SCAN's. Here k is in the reciprocal axes of the conventional cell."]}, "run_times": {"relaxation_and_ground_state": ["The learned potential PET-OMat, first guess at the structure, which DFT may not use (16 atoms): 10 s on 4 vCPUs (AMD EPYC).", "r²SCAN single point, 13 runs (spin-polarised): from 9 s (16 atoms, 72 k-points, light settings) to 70 s (64 atoms, 15 k-points, light settings) on 4 vCPUs, summing to 6.0 min.", "r²SCAN single point, 7 runs (spin-polarised): from 6 s to 10 s (both of those: 32 atoms, 24 k-points, light settings) on 16 vCPUs (AMD EPYC), summing to 58 s.", "r²SCAN single point (32 atoms, 36 k-points, spin-polarised, light settings): 3 s on one H100 GPU.", "r²SCAN relaxation (16 atoms, 72 k-points, spin-polarised, 7 steps): 45 s on 4 vCPUs (Intel Xeon 6975P-C).", "r²SCAN single point with band energies, 2 runs (16 atoms, 140 k-points, spin-polarised): 40 s (bands at 18 k-points) and 67 s (bands at 119 k-points) on 4 vCPUs.", "Together these used 50 vCPU-minutes and 3 s of an H100."]}}